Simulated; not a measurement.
{"formula": "K2HgO2", "space_group": "I4/mmm", "property": "Seebeck coefficient against doping and temperature", "of": {"carriers": "electrons"}, "method": {"name": "Boltzmann equation at a constant relaxation time, on HSE06's bands with spin–orbit coupling, as our own script fitted them to its levels and r²SCAN's", "program": "The DFT code and BoltzTraP2 26.3.1", "known_error": "In our only tests with gaps over 1 eV in r²SCAN, on three oxides and TiCoSb, whose gaps reach 2.2 eV, it fell short of all 14 measured coefficients, typically by a third."}, "notes": ["BoltzTraP2 interpolated the bands from 173 k-points that symmetry leaves distinct, and misses further points near the edges by about 1 meV.", "Each mass is that of one parabolic band with as many electrons and the same conductivity or Seebeck coefficient.", "While one sign of carrier conducts, the coefficient depends on how the relaxation time changes with energy, and not on its length. The second set of values has scattering in proportion to the density of states, which in doped crystals missed measurements by more, nearly always falling short, and sometimes had the wrong sign.", "The highest power factor is sought among the dopings of 10¹⁷ to 10²¹ per cm³ that give the coefficient the carriers' own sign, and leave the Fermi level within 0.5 eV of the gap.", "Doping only moves the Fermi level in the static crystal's bands, which is crude at 10²¹ per cm³. Phonon drag and polarons are left out, and whether the crystal can be so doped or so heated isn't calculated.", "The remaining notes are on the crystal's structure and ground state.", "The gap in r²SCAN is typically 20 to 30% too narrow, by our tests."], "caution": "Some of these results are doubtful; see the notes after them.", "values": {"net_doping_per_cm3": [1e+18, 1e+19, 1e+20, 1e+21], "seebeck_coefficient_microvolt_per_K": {"300 K": [-633, -435, -238, -59], "600 K": [-694, -495, -297, -105], "900 K": [-729, -530, -332, -137]}, "seebeck_coefficient_with_scattering_by_density_of_states_microvolt_per_K": {"300 K": [-621, -423, -229, -55], "600 K": [-686, -487, -289, -97], "900 K": [-717, -519, -320, -122]}, "seebeck_coefficient_by_axis_microvolt_per_K": {"a": {"300 K": [-634, -436, -238, -59], "600 K": [-694, -495, -297, -104], "900 K": [-728, -529, -331, -135]}, "c": {"300 K": [-605, -407, -215, -69], "600 K": [-698, -501, -306, -143], "900 K": [-794, -597, -402, -241]}}, "conductivity_over_relaxation_time_1e18_per_ohm_m_s": {"300 K": [0.029, 0.29, 2.9, 28], "600 K": [0.029, 0.29, 2.9, 27], "900 K": [0.028, 0.28, 2.7, 26]}, "conductivity_over_relaxation_time_by_axis_1e18_per_ohm_m_s": {"a": {"300 K": [0.043, 0.43, 4.3, 42], "600 K": [0.042, 0.42, 4.2, 40], "900 K": [0.041, 0.41, 4.0, 39]}, "c": {"300 K": [0.0015, 0.015, 0.14, 1.2], "600 K": [0.0013, 0.013, 0.13, 1.3], "900 K": [0.0015, 0.015, 0.15, 1.7]}}, "fermi_level_above_the_conduction_band_bottom_eV": {"300 K": [-0.13, -0.07, -0.01, 0.12], "600 K": [-0.31, -0.19, -0.06, 0.12], "900 K": [-0.5, -0.32, -0.13, 0.1]}, "conductivity_mass_in_electron_masses": {"300 K": [0.96, 0.96, 0.96, 1.0], "600 K": [0.99, 0.99, 0.99, 1.0], "900 K": [1.0, 1.0, 1.0, 1.1]}, "seebeck_mass_in_electron_masses": {"300 K": [3.0, 2.9, 2.8, 2.0], "600 K": [2.4, 2.4, 2.3, 1.9], "900 K": [2.1, 2.1, 2.0, 1.8]}, "highest_power_factor_over_relaxation_time_1e10_W_per_m_K2_s": {"300 K": 19, "600 K": 36, "900 K": 52}, "doping_at_that_power_factor_per_cm3": {"300 K": 2e+20, "600 K": 4e+20, "900 K": 7e+20}, "seebeck_coefficient_at_that_power_factor_microvolt_per_K": {"300 K": -166, "600 K": -170, "900 K": -172}, "gap_of_these_bands_eV": 3.35}, "structure": {"cell": {"a": 3.899, "c": 13.957}, "sites": [["K", "4e", 0, 0, 0.3301], ["Hg", "2a", 0, 0, 0], ["O", "4e", 0, 0, 0.141]], "relaxed_in": "r²SCAN", "starting_structure": "a measured one from the Crystallography Open Database"}, "ground_state": {"method": "r²SCAN", "program": "dft", "energy_above_hull_meV_per_atom": 0, "magnetic_order": "none"}, "notes_on_the_results": {"notes": ["The bands are r²SCAN's, corrected by a fit to HSE06's own levels at 58 k-points. Near the edges the fit misses a point that is left out of it by about 1 meV, on average.", "The bands have a gap of 3.35 eV, against a gap of 2.40 eV in r²SCAN with spin–orbit coupling.", "Within 0.3 eV of their bottom, the conduction bands have minima at the zone-boundary point k = (0.5, 0, 0.5) (2 valleys). Here k is in the reciprocal axes of the conventional cell. Valleys with a barrier of under 15 meV between them count as one.", "The values without an axis are for grains of all orientations side by side. It can conduct under 5% as well along c as it does at best, so the coefficient there is of little use."]}, "run_times": {"this_property": ["r²SCAN+SOC single point with band energies, 3 runs (5 atoms, 100 k-points): from 9 s (bands at 12 k-points) to 14 s (bands at 48 k-points) on 4 vCPUs (AMD EPYC), summing to 34 s.", "r²SCAN+SOC single point with band energies (5 atoms, 100 k-points, bands at 121 k-points): 10 s on 16 vCPUs (AMD EPYC).", "Gaussian-process model of a hybrid's correction to the bands, 3 runs: 1 to 2 s each on 4 vCPUs, summing to 4 s.", "HSE06+SOC single point with band energies, 2 runs (5 atoms, 75 k-points, light settings): 28 s (bands at 26 k-points) and 32 s (bands at 20 k-points) on 16 vCPUs (AMD EPYC).", "BoltzTraP2, band interpolation and Boltzmann transport (5 atoms, 5 bands, 173 irreducible k-points): 6 s on 4 vCPUs (Intel Xeon).", "BoltzTraP2, band interpolation and search for valleys (5 atoms, 5 bands, 173 irreducible k-points): 3 s on 4 vCPUs (Intel Xeon).", "Together these used 22 vCPU-minutes."]}}